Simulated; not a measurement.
{"formula": "Bi2Ru2O7", "space_group": "Fd-3m", "property": "magnetic moments under pressure", "method": {"name": "r²SCAN, from cells of slightly less and more volume with the shape and atoms relaxed, at 0 K", "program": "dft", "known_error": "In our tests of r²SCAN on three strongly magnetic metals, the net moment's fall with pressure was within 12% of the measured one in two of them, but three times too small in YFe₂, and in 29 crystals whose d ln m/d ln V was 1 or more, another meta-GGA found no magnetic order in half, and typically differed by a factor of two in the rest."}, "notes": ["The values leave out spin–orbit coupling.", "The remaining notes are on the crystal's structure and ground state.", "Without a U, r²SCAN can turn an insulating oxide or halide with moments into a metal.", "The magnetic orders were compared without spin–orbit coupling, which is strong on Ru, and can change which is lowest.", "r²SCAN can give a metal moments that are too large, or that the real one lacks, and can choose the wrong order."], "caution": "The crystal's structure or ground state is in some doubt; see the notes after the results.", "values": {"log_moment_slope_with_log_volume": 1.45, "hydrostatic_bulk_modulus_GPa": 189}, "structure": {"origin_choice": 2, "cell": {"a": 10.333}, "sites": [["Bi", "16c", 0, 0, 0], ["Ru", "16d", 0.5, 0.5, 0.5], ["O", "8a", 0.125, 0.125, 0.125], ["O", "48f", 0.4221, 0.125, 0.125]], "relaxed_in": "r²SCAN", "starting_structure": "a calculated one from the Materials Project"}, "ground_state": {"method": "r²SCAN", "program": "dft", "energy_above_hull_meV_per_atom": 8, "magnetic_order": "antiferromagnetic"}, "notes_on_the_results": {"notes": ["With 2% less and more volume (steps of 0.02 in ln V), and the shape and atoms relaxed, in the same magnetic order, the pressure changes by +3.94 and −3.63 GPa, which is a bulk modulus of 189 GPa.", "The integral of the spin density's size, which is 0.28 μB per atom, changes by −3.09% when squeezed and by +2.69% when stretched, so d ln m/d ln V is 1.45.", "The remaining notes are on the crystal's structure and ground state.", "Two compounds that might be among its lowest competing phases, Bi₁₅Ru₁₆O₅₅ (from the Materials Project, space group Cm, with 172 atoms in its primitive cell) and Bi₁₆Ru₁₆O₅₅ (from the Materials Project, space group R-3m, with 174 atoms in its primitive cell), went uncalculated, so the energy above the hull may be too low.", "In its magnetic order, a distortion shifts atoms by up to 0.01 Å, which is averaged out in the structure that is given."]}, "run_times": {"this_property": ["r²SCAN relaxation in a fixed cell, 5 runs (22 atoms, 7×7×7 k-mesh, spin-polarised): from 54 s (2 steps) to 4.0 min (3 steps) on 16 vCPUs, summing to 13 min."]}}